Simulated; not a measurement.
{"material": "amorphous Mg₀.₉Ga₀.₁O₁.₀₅ on GaN", "family": "amorphous insulators on GaN and silicon carbide", "design": {"channel": "GaN", "host": "Mg", "guest": "Ga", "share": 0.1, "nitrogen": 0}, "what": "one cell of amorphous Mg₀.₉Ga₀.₁O₁.₀₅", "formula": "Ga6Mg58O67", "method": "Quenched from the melt with the learned potential PET-MAD, which also gave the vibrations, and relaxed with its cell in r²SCAN (our DFT code). The gap with vibrations is from one snapshot, so its difference from the gap at rest is noisy. A gap is at Γ. It passes over one filled level for every 20 anions, and up to as many empty ones that are spread over fewer than ten atoms. The optical permittivity is from r²SCAN in VASP.", "check_against_measurements": {"summary": "Barriers for holes were compared with 18 photoemission values from three groups, mostly of simple oxides on GaN. A change of insulator within one group's values was 0.63 eV off, against 1.03 eV for predicting no change, but among the metal oxides alone it was hardly better than predicting no change. Barriers for electrons failed the same check (1.6 eV off, no better than no change), and oxynitrides, the interface's own dipole and the other properties are unchecked.", "properties": {"barrier for holes": {"bar": "missed, with an error in a change of 0.63 eV, where 0.5 was allowed and predicting no change gives 1.03", "least_change_taken_as_resolved": "0.65 eV"}}, "failed": {"barrier for electrons": "an error in a change of 1.63 eV, against a bar of 0.50 and 1.60 for predicting no change"}}, "known_limit": "Against 12 measured cases on GaN and SiC, ten of this method's conduction edges were within about 0.8 eV, as often high as low. MgO's was about 3 eV too low, and that of an oxide of Al and Ti 1.5 eV too high. So a change in the barrier for electrons between insulators was no better than predicting none.", "caveats": ["By our own rule, a cell is partly crystallised if its cations' strongest Bragg peak is over half a perfect crystal's. Glassy ones have 0.15 to 0.4 of it, and some lie between.", "The hybrid's gaps of these glasses can miss those of real films by about 2 eV either way. Silica's is 9.9 eV against a measured 8.9 (Afanas'ev and Stesmans, 2000), and MgO's barriers on GaN are 2.3 eV for holes and 0.1 for electrons, against a measured 1.2 and 2.8 (Supardan and colleagues, 2019)."], "quench_ps": 14.1, "partly_crystallised": true, "density_g_cm3": 3.182, "optical_permittivity_zz": 2.954, "gap_ev": {"r2scan": 3.158, "hse06": 4.125, "dielectric_dependent_pbe0": 5.69, "dielectric_dependent_pbe0_with_vibrations": 5.384}, "cations": {"Ga": {"anions_around": 4.0, "median_bond_angstrom": 1.854}, "Mg": {"anions_around": 4.379, "median_bond_angstrom": 2.0}}, "largest_force_left_ev_angstrom": 0.036, "structure_from_learned_potential": {"lattice_angstrom": [[11.48, 0.0, 0.0], [0.0, 11.48, 0.0], [0.0, 0.0, 11.48]], "sites_fractional": [["Mg", 0.7872, 0.6766, 0.2191], ["Mg", 0.9333, 0.2825, 0.919], ["Mg", 0.2903, 0.268, 0.2361], ["Mg", 0.3794, 0.2753, 0.6911], ["O", 0.3928, 0.1861, 0.0931], ["O", 0.9111, 0.1834, 0.3271], ["O", 0.3548, 0.5391, 0.3744], ["O", 0.4965, 0.7515, 0.4866], ["Mg", 0.7509, 0.0507, 0.5414], ["O", 0.2703, 0.6873, 0.6428], ["Mg", 0.6478, 0.0232, 0.0335], ["O", 0.9975, 0.3541, 0.7593], ["O", 0.6383, 0.1607, 0.9394], ["Mg", 0.1563, 0.9111, 0.3278], ["O", 0.1495, 0.938, 0.7332], ["O", 0.3341, 0.2907, 0.8645], ["Mg", 0.9955, 0.9434, 0.658], ["Mg", 0.0638, 0.2768, 0.3121], ["Mg", 0.8699, 0.4162, 0.1905], ["O", 0.6647, 0.6249, 0.414], ["O", 0.7586, 0.025, 0.1746], ["O", 0.792, 0.5109, 0.5787], ["Mg", 0.5978, 0.5323, 0.0848], ["O", 0.6615, 0.1593, 0.4315], ["Mg", 0.6589, 0.938, 0.2866], ["Mg", 0.3922, 0.3863, 0.4428], ["O", 0.9896, 0.5089, 0.0067], ["O", 0.5513, 0.2731, 0.7388], ["Mg", 0.3125, 0.534, 0.7088], ["Mg", 0.2455, 0.215, 0.0033], ["Ga", 0.7997, 0.1778, 0.2071], ["Mg", 0.7073, 0.1684, 0.7769], ["O", 0.4069, 0.7013, 0.1965], ["Mg", 0.8403, 0.2762, 0.4582], ["Mg", 0.6101, 0.2624, 0.5761], ["O", 0.9011, 0.6525, 0.3522], ["Mg", 0.1226, 0.0522, 0.0985], ["Mg", 0.6148, 0.4057, 0.8263], ["O", 0.7723, 0.3843, 0.8906], ["Mg", 0.0294, 0.668, 0.0639], ["O", 0.157, 0.6537, 0.1831], ["O", 0.3158, 0.4102, 0.6001], ["Mg", 0.1478, 0.8962, 0.9073], ["Mg", 0.7021, 0.2946, 0.0207], ["Mg", 0.2441, 0.0714, 0.7833], ["O", 0.2881, 0.4137, 0.1107], ["O", 0.8647, 0.2718, 0.0893], ["Mg", 0.2502, 0.1571, 0.5126], ["O", 0.2983, 0.8076, 0.9614], ["Mg", 0.3899, 0.0252, 0.1542], ["O", 0.0309, 0.818, 0.5489], ["O", 0.4481, 0.2711, 0.3126], ["O", 0.2019, 0.4992, 0.8324], ["Mg", 0.4929, 0.319, 0.1441], ["O", 0.7379, 0.921, 0.9344], ["Mg", 0.6205, 0.3688, 0.3255], ["Mg", 0.0383, 0.505, 0.8444], ["Mg", 0.8263, 0.525, 0.9681], ["Mg", 0.0861, 0.6703, 0.6069], ["Mg", 0.7485, 0.7632, 0.0019], ["O", 0.0853, 0.7299, 0.9127], ["Mg", 0.4033, 0.8827, 0.4191], ["O", 0.7909, 0.4043, 0.3492], ["O", 0.6624, 0.7896, 0.2018], ["O", 0.1017, 0.2924, 0.9546], ["Mg", 0.9383, 0.445, 0.6307], ["O", 0.9845, 0.9205, 0.3067], ["O", 0.2532, 0.806, 0.4143], ["O", 0.2098, 0.054, 0.9509], ["Mg", 0.5025, 0.6202, 0.3271], ["Mg", 0.915, 0.8153, 0.4243], ["O", 0.2365, 0.9448, 0.183], ["O", 0.921, 0.0636, 0.5657], ["Mg", 0.2682, 0.7829, 0.133], ["O", 0.9882, 0.9752, 0.0202], ["Ga", 0.5374, 0.6604, 0.8432], ["O", 0.879, 0.1395, 0.8293], ["Mg", 0.9478, 0.7386, 0.8206], ["O", 0.0313, 0.4291, 0.2429], ["O", 0.5923, 0.678, 0.9928], ["O", 0.9712, 0.601, 0.7137], ["O", 0.5607, 0.3982, 0.4874], ["O", 0.436, 0.1717, 0.5401], ["O", 0.5309, 0.4791, 0.2261], ["O", 0.3734, 0.9367, 0.5813], ["Mg", 0.4163, 0.7862, 0.6435], ["O", 0.1187, 0.562, 0.4796], ["Mg", 0.9398, 0.2089, 0.6682], ["O", 0.8058, 0.6652, 0.8755], ["Mg", 0.3592, 0.4382, 0.9473], ["Mg", 0.1059, 0.3978, 0.0878], ["Mg", 0.4738, 0.1913, 0.9031], ["O", 0.1581, 0.031, 0.4523], ["O", 0.8873, 0.7547, 0.1062], ["Ga", 0.8832, 0.9952, 0.8993], ["O", 0.2154, 0.2014, 0.6756], ["O", 0.8927, 0.8902, 0.7765], ["O", 0.4874, 0.9992, 0.3165], ["O", 0.7751, 0.2426, 0.6196], ["O", 0.1475, 0.2029, 0.1752], ["Mg", 0.2718, 0.6476, 0.4669], ["Mg", 0.9009, 0.916, 0.157], ["Ga", 0.5061, 0.1434, 0.3909], ["O", 0.7439, 0.8929, 0.4327], ["Mg", 0.9927, 0.0566, 0.4144], ["O", 0.6534, 0.0259, 0.6787], ["Ga", 0.6573, 0.7716, 0.4963], ["Mg", 0.0626, 0.5796, 0.3164], ["Mg", 0.3117, 0.5544, 0.2088], ["O", 0.6102, 0.5554, 0.7389], ["O", 0.5392, 0.3976, 0.9881], ["O", 0.3987, 0.5828, 0.8537], ["Mg", 0.6999, 0.8798, 0.7591], ["Mg", 0.7798, 0.6174, 0.7152], ["Mg", 0.1576, 0.3961, 0.5151], ["O", 0.9957, 0.3283, 0.5175], ["Mg", 0.4832, 0.0403, 0.6582], ["O", 0.7631, 0.5336, 0.1248], ["Mg", 0.6175, 0.5296, 0.5676], ["Mg", 0.5221, 0.7828, 0.1095], ["Mg", 0.4211, 0.9129, 0.903], ["O", 0.4996, 0.9415, 0.0546], ["Ga", 0.8071, 0.5433, 0.4238], ["Mg", 0.244, 0.6683, 0.8809], ["O", 0.6581, 0.2616, 0.1886], ["O", 0.7212, 0.7559, 0.6385], ["Mg", 0.2025, 0.8961, 0.5652], ["Mg", 0.1673, 0.3196, 0.7994], ["O", 0.516, 0.8096, 0.7845], ["O", 0.414, 0.0566, 0.8101], ["O", 0.223, 0.2907, 0.398]]}, "structure_after_r2scan": {"lattice_angstrom": [[11.419, -0.001, -0.161], [-0.001, 11.579, -0.017], [-0.161, -0.017, 11.448]], "sites_fractional": [["Mg", 0.7847, 0.6766, 0.218], ["Mg", 0.9318, 0.2823, 0.9203], ["Mg", 0.2901, 0.2689, 0.2367], ["Mg", 0.3779, 0.2748, 0.6916], ["O", 0.3957, 0.1847, 0.0899], ["O", 0.9106, 0.1831, 0.3281], ["O", 0.3594, 0.5422, 0.3761], ["O", 0.4969, 0.7571, 0.4836], ["Mg", 0.7508, 0.051, 0.5429], ["O", 0.2745, 0.6861, 0.6427], ["Mg", 0.6491, 0.0226, 0.0305], ["O", 0.995, 0.353, 0.762], ["O", 0.6398, 0.1605, 0.9402], ["Mg", 0.1551, 0.9119, 0.3244], ["O", 0.1532, 0.9365, 0.7327], ["O", 0.3333, 0.2903, 0.8644], ["Mg", 0.996, 0.9421, 0.6587], ["Mg", 0.0634, 0.2735, 0.3072], ["Mg", 0.8654, 0.4122, 0.196], ["O", 0.6619, 0.6233, 0.4195], ["O", 0.756, 0.0235, 0.1757], ["O", 0.7898, 0.5097, 0.581], ["Mg", 0.597, 0.5316, 0.0849], ["O", 0.6609, 0.1593, 0.4322], ["Mg", 0.656, 0.9381, 0.2885], ["Mg", 0.3909, 0.3882, 0.4436], ["O", 0.9917, 0.5134, 0.0055], ["O", 0.5509, 0.2719, 0.7386], ["Mg", 0.3146, 0.5336, 0.709], ["Mg", 0.2436, 0.2165, 0.0044], ["Ga", 0.7976, 0.1763, 0.2062], ["Mg", 0.7074, 0.1688, 0.7783], ["O", 0.4067, 0.6983, 0.1902], ["Mg", 0.8393, 0.275, 0.4589], ["Mg", 0.6094, 0.2619, 0.5767], ["O", 0.8986, 0.6514, 0.3548], ["Mg", 0.1231, 0.0513, 0.0969], ["Mg", 0.6122, 0.4056, 0.8256], ["O", 0.7713, 0.3841, 0.8922], ["Mg", 0.0271, 0.6715, 0.0626], ["O", 0.1558, 0.6522, 0.1829], ["O", 0.3152, 0.4096, 0.6011], ["Mg", 0.1531, 0.8965, 0.9064], ["Mg", 0.7006, 0.2958, 0.0211], ["Mg", 0.2443, 0.0718, 0.7835], ["O", 0.2892, 0.4119, 0.1119], ["O", 0.8647, 0.2699, 0.0912], ["Mg", 0.2482, 0.1594, 0.5114], ["O", 0.3036, 0.8093, 0.9592], ["Mg", 0.3902, 0.0243, 0.1498], ["O", 0.0313, 0.8172, 0.5506], ["O", 0.4483, 0.2734, 0.3122], ["O", 0.2035, 0.4998, 0.8312], ["Mg", 0.4912, 0.3207, 0.1432], ["O", 0.7384, 0.9211, 0.9318], ["Mg", 0.6178, 0.3699, 0.3273], ["Mg", 0.0392, 0.5034, 0.8451], ["Mg", 0.8264, 0.5246, 0.9694], ["Mg", 0.0872, 0.6688, 0.6038], ["Mg", 0.753, 0.7635, 0.9923], ["O", 0.0883, 0.7328, 0.9148], ["Mg", 0.401, 0.8864, 0.4188], ["O", 0.7894, 0.4048, 0.3527], ["O", 0.6541, 0.7834, 0.2199], ["O", 0.1021, 0.2982, 0.9561], ["Mg", 0.9352, 0.4415, 0.6329], ["O", 0.9818, 0.9196, 0.3084], ["O", 0.2511, 0.8068, 0.4133], ["O", 0.2067, 0.0568, 0.9498], ["Mg", 0.5055, 0.6249, 0.3239], ["Mg", 0.9137, 0.8152, 0.4241], ["O", 0.2366, 0.9418, 0.1803], ["O", 0.9227, 0.0636, 0.5666], ["Mg", 0.2678, 0.7809, 0.131], ["O", 0.9866, 0.9734, 0.0242], ["Ga", 0.5389, 0.6603, 0.8432], ["O", 0.8801, 0.1384, 0.831], ["Mg", 0.9517, 0.7379, 0.8158], ["O", 0.0307, 0.4273, 0.2432], ["O", 0.5987, 0.6784, 0.9937], ["O", 0.9751, 0.5998, 0.7113], ["O", 0.5602, 0.3964, 0.4889], ["O", 0.4343, 0.1712, 0.5387], ["O", 0.5303, 0.4808, 0.2251], ["O", 0.3737, 0.9364, 0.5818], ["Mg", 0.4199, 0.787, 0.6406], ["O", 0.1211, 0.5632, 0.4765], ["Mg", 0.9411, 0.2074, 0.6703], ["O", 0.812, 0.6631, 0.8734], ["Mg", 0.3563, 0.4383, 0.9461], ["Mg", 0.1048, 0.4036, 0.0881], ["Mg", 0.4724, 0.1904, 0.9076], ["O", 0.1587, 0.032, 0.4492], ["O", 0.8834, 0.7554, 0.1079], ["Ga", 0.8842, 0.9948, 0.8991], ["O", 0.213, 0.2003, 0.6751], ["O", 0.8952, 0.89, 0.7771], ["O", 0.484, 0.001, 0.3166], ["O", 0.7759, 0.2424, 0.6213], ["O", 0.1492, 0.1991, 0.175], ["Mg", 0.2729, 0.6497, 0.4641], ["Mg", 0.8986, 0.9161, 0.1574], ["Ga", 0.5044, 0.1446, 0.3901], ["O", 0.745, 0.8946, 0.4363], ["Mg", 0.9912, 0.0555, 0.4151], ["O", 0.6531, 0.0265, 0.6783], ["Ga", 0.6584, 0.7721, 0.4942], ["Mg", 0.0605, 0.5795, 0.314], ["Mg", 0.314, 0.5533, 0.2092], ["O", 0.6085, 0.5554, 0.7389], ["O", 0.5391, 0.3968, 0.9875], ["O", 0.4007, 0.5834, 0.8571], ["Mg", 0.7003, 0.8804, 0.7559], ["Mg", 0.7794, 0.6167, 0.714], ["Mg", 0.1552, 0.3984, 0.5117], ["O", 0.9952, 0.3295, 0.5202], ["Mg", 0.482, 0.0421, 0.6586], ["O", 0.7643, 0.5318, 0.1258], ["Mg", 0.6145, 0.5292, 0.567], ["Mg", 0.5236, 0.7811, 0.1093], ["Mg", 0.4269, 0.9112, 0.9003], ["O", 0.5035, 0.9399, 0.0558], ["Ga", 0.805, 0.5437, 0.4263], ["Mg", 0.2464, 0.6709, 0.878], ["O", 0.6589, 0.2646, 0.1897], ["O", 0.7216, 0.7555, 0.6393], ["Mg", 0.2022, 0.8971, 0.5638], ["Mg", 0.1663, 0.3195, 0.7993], ["O", 0.5194, 0.8084, 0.7848], ["O", 0.4153, 0.0559, 0.8113], ["O", 0.2225, 0.2928, 0.3973]]}, "run_times": ["r²SCAN and HSE06 on the channel's crystal in our DFT code (4 atoms): 11 s on 16 vCPUs (Intel Xeon).", "melt, quench and vibrations of the glass with PET-MAD, 6 runs (131 atoms): 2,876 to 3,607 s each on 4 vCPUs (AMD EPYC).", "r²SCAN relaxation of the glass in our DFT code, 6 runs (131 atoms): 133 to 671 s each on 16 vCPUs (AMD EPYC, Intel Xeon).", "levels of the glass in our DFT code, once with HSE06 and twice with dielectric-dependent PBE0, 6 runs (131 atoms): 381 to 1,175 s each on 16 vCPUs (AMD EPYC).", "melt and quench of the insulator on the channel with PET-MAD, 10 runs (308 atoms): 598 to 1,970 s each on 16 vCPUs (AMD EPYC, Intel Xeon).", "r²SCAN relaxation of the stack in our DFT code, 10 runs (398 atoms): 412 to 1,269 s each on 16 vCPUs (Intel Xeon)."]}